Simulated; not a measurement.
{"formula": "VRu", "space_group": "Pm-3m", "property": "surface energy and work function", "of": {"face": "(1 1 0)", "termination": "VRu, with VRu at 2.12 Å beneath it as cut"}, "method": {"name": "r²SCAN on a slab", "program": "dft", "known_error": "In our r²SCAN tests on four faces of Fe and Ni, work functions were 0.25 to 1.0 eV too low, and Fe's mean surface energy matched measurement; other magnets' are untested."}, "notes": ["The slab was started in the crystal's magnetic order, and no other was tried at the face.", "The surface stress is rough: in our test on one face of a metal, it went from 0.8 to 1.9 N/m with the mesh and the thickness.", "The moments are sizes, for each element's outermost atoms, however deep those lie. Each is within a sphere whose radius is about 0.4 of its atom's shortest bond, so a change in that bond at the face changes the value by that alone.", "The cut breaks 31.5 V–Ru (2.60 Å), 15.7 Ru–Ru (3.00 Å) and 15.7 V–V (3.00 Å) bonds per nm², for the two new faces together.", "The slab is bare and stoichiometric. A learned potential (PET-OMat) chose its cut and starting positions, from which r²SCAN relaxed it. A reconstruction may have been missed, and no other thickness was tried.", "The remaining notes are on the crystal's structure and ground state.", "A real form can lie above another if it is made at high pressure or temperature. DFT can also misrank two forms, as r²SCAN puts rutile above anatase, and hcp Co above bcc.", "r²SCAN can give a metal moments that are too large, or that the real one lacks, and can choose the wrong order."], "structure": {"cell": {"a": 2.997}, "sites": [["V", "1a", 0, 0, 0], ["Ru", "1b", 0.5, 0.5, 0.5]], "relaxed_in": "r²SCAN", "starting_structure": "a calculated one from the Materials Project", "slab": {"atoms": 14, "thickness_A": 14.8, "surface_cell": {"a": 3.0, "b": 4.24, "gamma": 90.0}}}, "values": {"surface_energy_J_per_m2": 2.61, "work_function_eV": 4.81, "tensile_surface_stress_averaged_over_directions_N_per_m": 3.2, "outer_atoms_move_out_from_slab_middle_A": {"V": 0.05, "Ru": -0.13}, "moment_within_spheres_of_topmost_atoms_μB": {"V": 1.54}, "their_moment_within_spheres_in_the_crystal_μB": {"V": 0.93}}, "ground_state": {"method": "r²SCAN", "program": "dft", "energy_above_hull_meV_per_atom": 16, "magnetic_order": "ferromagnetic"}, "notes_on_the_results": {"notes": ["The remaining notes are on the crystal's structure and ground state.", "Another structure of this formula, one from OQMD in space group Pmma, lies 6 meV per atom below the crystal."]}, "run_times": {"this_property": ["The learned potential PET-OMat, screening and relaxations of candidate slabs, 3 runs (at most 96 atoms): from 24 s (1 face) to 34 s (7 faces) on 16 vCPUs (AMD EPYC), summing to 82 s.", "r²SCAN relaxation in a fixed cell, 5 runs (spin-polarised, cell with vacuum): from 64 s (14 atoms, 81 k-points, 5 steps) to 13 min (28 atoms, 45 k-points, 7 steps) on 16 vCPUs, summing to 24 min.", "r²SCAN single point, 5 runs (spin-polarised, cell with vacuum): from 53 s (14 atoms, 169 k-points) to 8.2 min (28 atoms, 104 k-points) on 16 vCPUs (AMD EPYC), summing to 13 min.", "r²SCAN single point, 5 runs (spin-polarised): from 15 s (2 atoms, 7,942 k-points) to 2.2 min (4 atoms, 3,952 k-points) on 4 vCPUs (AMD EPYC), summing to 4.2 min.", "Together these used 11 vCPU-hours.", "These runs were for 5 cuts of its faces together."]}}